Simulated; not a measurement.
{"formula": "KSn2VF8", "space_group": "P-1", "property": "Mössbauer parameters", "of": {"nucleus": "119Sn"}, "method": {"name": "r²SCAN+rVV10", "program": "dft", "known_error": "In our tests its isomer shifts missed 27 measured ones by 0.12 mm/s on average, and its splittings were typically a quarter off, and too large for tin(II)."}, "notes": ["The parameters are for atoms at rest. Velocities are for the γ ray of 23.87 keV. They are calculated without the U, on the structure and in the magnetic order that r²SCAN+U+rVV10 gave. The splitting has the sign of eQVzz, for the excited level's tabulated quadrupole moment Q of −132 mb (Stone, IAEA, INDC(NDS)-0833, 2021).", "The hyperfine field rests on the calculated magnetic order, leaves out its orbital and dipolar parts, and isn't given as a value. At Sb in Pd₂MnSb it was 15% too large (Phys. Rev. C 13, OSTI 7362589).", "The isomer shift is against CaSnO₃ or SnO₂, from the density at the nucleus by a straight line that is fitted to the measured shifts of 27 sites. How well it ranks similar crystals hasn't been tested.", "Spin–orbit coupling is left out, which can move the gradients at and beside Sn. In our tests it moved some heavy elements' by next to nothing, and Bi's in Bi₂Se₃ by over half.", "The gradients are those of the magnetic state, whose order, uneven filling of the orbitals or slight distortion can give a site a gradient or an asymmetry that the structure's symmetry forbids.", "The remaining notes are on the crystal's structure and ground state.", "In our tests on five chlorides and bromides, the gap in r²SCAN with a U was up to 1.5 eV too narrow. We have tested no fluoride, whose gap may be several eV too narrow.", "r²SCAN+U+rVV10 can choose the wrong magnetic order, or give one to a crystal that really has none."], "caution": "The crystal's structure or ground state is in some doubt; see the notes after the results.", "values": {"sites": {"Sn": {"isomer_shift_mm_per_s": 3.49, "quadrupole_splitting_mm_per_s": 1.59, "Vzz_1e21_V_per_m2": -18.9, "asymmetry": 0.29, "Vzz_axis": "at 43° to its shortest bond (to F)", "contact_hyperfine_field_T": null}}}, "structure": {"cell": {"a": 5.296, "b": 5.056, "c": 7.036, "alpha": 95.89, "beta": 97.25, "gamma": 90.75}, "sites": [["K", "1a", 0, 0, 0], ["Sn", "2i", 0.5044, 0.5011, 0.2624], ["V", "1b", 0, 0, 0.5], ["F", "2i", 0.028, 0.289, 0.3528], ["F", "2i", 0.2604, 0.1563, 0.7227], ["F", "2i", 0.2591, 0.832, 0.3618], ["F", "2i", 0.2841, 0.5895, 0.0065]], "relaxed_in": "r²SCAN+U+rVV10 (U = 1 eV on V)", "starting_structure": "a calculated one from the Alexandria database"}, "ground_state": {"method": "r²SCAN+U+rVV10", "program": "dft", "energy_above_hull_meV_per_atom": 34, "magnetic_order": "ferromagnetic", "kind_of_order_is_decided_in_this_method": false}, "notes_on_the_results": {"notes": ["At Sn the calculation gives a contact hyperfine field of −2.0 T, counted as positive along the crystal's net spin moment.", "By Löwdin's projections, Sn's valence shell holds 1.72 s and 1.15 p electrons, of which the p orbital along the axis of Vzz holds 0.50 electrons, and the two across it 0.32 each on average. These counts move charge from anions to cations, so they compare only between sites with like neighbours, and to about 0.03 electron. In our tests an imbalance of under 0.2 electron followed the gradient poorly. In a few test crystals an s electron was worth about +3.6 mm/s of shift, and a p electron −0.4.", "The remaining notes are on the crystal's structure and ground state.", "The crystal's relaxation moved far from the starting structure.", "The crystal's strongest bonds, judged by their lengths, formed layers before its relaxation, and now form a three-dimensional network.", "The magnetic order is undecided, since the lowest states are too close to rank with confidence.", "The electrons with a U may settle in several states, and this is the lowest that a search found in this cell."]}, "run_times": {"this_property": ["r²SCAN+rVV10 single point, 3 runs (12 atoms, spin-polarised): from 28 s (60 k-points) to 41 s (200 k-points) on 16 vCPUs, summing to 98 s.", "r²SCAN+rVV10 single point with electric field gradients (12 atoms, 200 k-points, spin-polarised): 52 s on 16 vCPUs (Intel Xeon).", "Together these used 40 vCPU-minutes."]}}